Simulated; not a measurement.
{"formula": "SiSe2", "space_group": "I-42d", "property": "point defect", "of": {"defect": "Se on Si's site"}, "method": {"name": "r²SCAN+rVV10 supercell at one k-point, searched from several starting structures in PBEsol, corrected for its size, and set against HSE06's band edges", "program": "VASP 6.6.1, with our DFT code for the band edges and the permittivity, and pydefect 0.10.1 for the correction"}, "notes": ["Charges from +2 to −4 were calculated, in a supercell of 48 atoms whose images lie 11.6 Å apart. There, at one mean-value k-point, away from Γ, VASP relaxed 29 defect structures with PBEsol, and then, with r²SCAN+rVV10, the best at each charge that the defect held. A relaxation stops, often at its first step in the second functional, once it is predicted to gain under 4 meV more in the first or 8 meV in the second, and that gain is counted. One that runs out of steps may have up to 50 meV left. The size correction (after Kumagai and Oba) uses a static permittivity of 7.8 to 8.6 by axis.", "The remaining notes are on the crystal's structure and ground state.", "The gap in r²SCAN+rVV10 is typically 20 to 30% too narrow, by our tests."], "caution": "Some of these results are doubtful; see the notes after them.", "structure": {"cell": {"a": 5.784, "c": 9.17}, "sites": [["Si", "4a", 0, 0, 0], ["Se", "8d", 0.2334, 0.25, 0.125]], "relaxed_in": "r²SCAN+rVV10", "starting_structure": "a calculated one from the Alexandria database"}, "values": {"host_band_gap_eV": 3.27, "stable_charges": [2, 1, 0, -1, -2], "transition_levels": [{"charges": "+2/+1", "above_valence_band_eV": 0.27, "below_conduction_band_eV": 3.0}, {"charges": "+1/0", "above_valence_band_eV": 0.58, "below_conduction_band_eV": 2.7}, {"charges": "0/-1", "above_valence_band_eV": 1.8, "below_conduction_band_eV": 1.47}, {"charges": "-1/-2", "above_valence_band_eV": 2.4, "below_conduction_band_eV": 0.87}], "formation_energy_with_fermi_level_at_valence_band_top_eV": {"+2": 0.72, "+1": 0.99, "0": 1.57, "-1": 3.37, "-2": 5.78, "-3": 9.08, "-4": 12.41}, "formation_energy_with_fermi_level_in_mid_gap_eV": 1.57, "growth_for_these_energies": {"favours_the_defect": "most", "chemical_potentials_from_elements_at_0_K_eV": {"Se": 0.0, "Si": -1.5}, "in_equilibrium_with": ["elemental Se"]}, "opposite_growth": {"chemical_potentials_from_elements_at_0_K_eV": {"Se": -0.75, "Si": 0.0}, "in_equilibrium_with": ["elemental Si"], "adds_to_formation_energy_eV": 2.25}, "unpaired_electrons": {"+2": 0, "+1": 1, "0": 0, "-1": 1, "-2": 0}, "capture_of_a_carrier": {"charge_before": -1, "captures": "hole", "zero_phonon_line_eV": 1.8, "relaxation_energy_eV": 0.52, "mean_phonon_energy_meV": 21, "huang_rhys_factor": 24.5, "classical_barrier_to_nonradiative_capture_eV": 0.79, "emission_peak_if_radiative_eV": 1.28, "emission_width_at_300_K_eV": 0.4}}, "ground_state": {"method": "r²SCAN+rVV10", "program": "our DFT code", "energy_above_hull_meV_per_atom": 0, "magnetic_order": "none"}, "notes_on_the_results": {"notes": ["Aligned by the mean electrostatic potential, HSE06's valence-band top lies 0.31 eV below r²SCAN+rVV10's, and its conduction-band bottom 0.23 eV above r²SCAN+rVV10's, whose gap is 2.74 eV with the supercell's settings. Unless it is said below, a deep level stays put while those edges move, so its depth changes by that edge's shift.", "At a charge of +2, it has 3 Se at 2.40 Å, where Si had 4 Se at 2.29 Å (of which 1 Se is now 2.99 Å away), and one Se atom has moved 0.9 Å away from the defect's site, and two Se have formed a bond of 2.46 Å. At a charge of +1, with one unpaired electron and 71% of the atoms' spin on four Se, it has 4 Se at 2.47 to 2.51 Å, where Si had 4 Se at 2.29 Å. At a charge of 0, it has 4 Se at 2.47 to 2.60 Å, where Si had 4 Se at 2.29 Å. At a charge of −1, with one unpaired electron and 82% of the atoms' spin on two Se, it has 4 Se at 2.45 to 2.92 Å, where Si had 4 Se at 2.29 Å, and lies 0.5 Å off the site. At a charge of −2, it has 3 Se at 2.43 to 2.69 Å, where Si had 4 Se at 2.29 Å (of which 1 Se is now 3.33 Å away), and lies 0.7 Å off the site.", "At a charge of −4 it or the atoms near it can rearrange, but the best such structure that was found misses being stable by 0.09 eV where it comes nearest: it has 1 Si at 2.29 Å and 1 Se at 2.43 Å, where Si had 4 Se at 2.29 Å (of which 3 Se are now 2.91 to 3.34 Å away), and lies 1.5 Å off the site, and one Se atom has moved 1.2 Å away from the defect's site.", "At a charge of −1 the defect can capture a hole from the valence-band top, which frees 1.80 eV. The atoms then move, by 4.9 amu^½ Å in mass-weighted distance, and give 0.52 eV to phonons, so the emission peaks at 1.28 eV. Of that relaxation, 0.07 eV is the correction for the cell's size, mostly for the ions' polarisation beyond it. The motion and its forces are only those within the cell. By the forces that set off that motion, the phonons' mean energy is 21 meV, and so the Huang–Rhys factor is 24. That makes the band 0.25 eV wide at half its height in the cold, and 0.40 eV at 300 K. The two states' parabolas cross 0.79 eV up, which is the classical barrier to capture without light. Any error in HSE06's gap passes into these energies. Stiff modes rule the phonons' mean energy, so the Huang–Rhys factor is a lower bound. In our tests in GaN, this method's emission peaks were 0.15 to 0.9 eV too low.", "That near the valence-band top, and at so high a charge, (+2/+1) may not lie in the gap at all, given the error of the correction for the cell's size.", "With the Fermi level less than 0.39 eV below the conduction-band bottom its energy is below zero, so it would form until it had pushed the Fermi level back.", "The size correction reaches 3.4 eV, so the energy at a charge of −3 and −4 is less sure. The level (+2/+1) lies inside r²SCAN's own valence band, and would leave the gap if it moved with that edge to HSE06's. Only the nearest neighbours are listed, so longer bonds may be left out. HSE06 often makes so wide a gap too narrow, by a few tenths of an eV or, in the widest, by over 2 eV, so levels may lie further from one edge or both than is given, and one just inside the true gap may be missed. The edges' error also passes into the formation energies of charged states, and of those with a shallow or localised carrier.", "Another form of this crystal is 4 meV per atom lower, so this one may be unstable to a distortion that this supercell can't hold."], "on_the_method": {"known_error": "This sort of defect wasn't checked systematically, but donors' levels deeper than 0.1 eV were 0.4 eV from measured ones on average, and anion vacancies' 0.6 eV; formation energies were 0.5 eV off for Schottky and Frenkel pairs, nearly all in halides, and a like calculation of neutral oxygen vacancies was 0.8 eV off."}}, "run_times": {"this_property": ["Our DFT code, r²SCAN single point, 2 runs (6 atoms): 6 s (75 k-points) and 8 s (245 k-points) on 4 vCPUs (AMD EPYC).", "Our DFT code, r²SCAN single point with band energies, 3 runs (6 atoms, 75 k-points): from 7 s (bands at 17 k-points) to 12 s (bands at 60 k-points) on 4 vCPUs (AMD EPYC), summing to 27 s.", "Our DFT code, HSE06 single point with band energies (6 atoms, 75 k-points, bands at 4 k-points): 46 s on 16 vCPUs (Intel Xeon).", "Our DFT code, r²SCAN single point with band energies (6 atoms, 5×5×5 k-mesh, bands at 4 k-points): 12 s on 4 vCPUs (Intel Xeon).", "Our DFT code, r²SCAN DFPT Γ-point phonons, permittivity and Born charges with their ground state (6 atoms, 5×5×5 k-mesh, further k-points of its own for the field's response): 9 s on 16 vCPUs (AMD EPYC).", "pydefect, finite-size charge corrections, 31 runs: 2 to 3 s each on 4 vCPUs (AMD EPYC), summing to 80 s.", "Its runs, timed or not, include those on the perfect crystal, and any on an element, but not those behind its hull of competing phases."]}}